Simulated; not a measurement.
{"formula": "Cu4ZnSn", "space_group": "F-43m", "property": "optical response and colour of a metal", "method": {"name": "r²SCAN", "program": "dft", "known_error": "In our tests on 21 metals, its reflectance near 633 nm missed the measured one by 4 percentage points in the median, but by 19 to 28 in copper, TiN and AuAl₂, and in an earlier test by 38 in VN."}, "notes": ["The spectrum is that of independent particles, without local fields or spin–orbit coupling. The free electrons' damping isn't calculated, but taken as 0.1 eV. The transitions between bands are smeared by 0.1 eV, and their lifetimes, which would smooth peaks and dips, are left out.", "A reflectance is a flat surface's at normal incidence, and the colour is that of its mirror reflection in daylight. They and ε are means over polarisations. The film is free-standing and has that mean ε, and the sunlight is AM1.5G. The sphere is far smaller than the wavelength, and a value for a range is a mean over photon energy.", "r²SCAN puts the filled d bands of Cu too high, so any transitions from them begin too low, in a true metal by some tenths of an eV.", "The lowest plasmon is taken as the first energy at which ε₁ rises through zero with an ε₂ under 2, or under 5 if that zero is sharp. The strongest peak of energy loss can lie far higher. Over 8 eV ε₁ often grazes zero, so the plasmon can be many eV wide, and another zero could have counted. Its energy hasn't been tested against measurement.", "The remaining notes are on the crystal's structure and ground state.", "r²SCAN puts grey tin, the reference for Sn, about 0.1 eV per atom too far below white tin, the metal (against the real difference in Mehl et al., arXiv:2010.07168). So a metal's formation energy can be about 0.1 eV too high for each Sn atom, as our fit to measured intermetallics also finds, with a wide scatter. That changes its energy above the hull only where elemental Sn is a competing phase."], "structure": {"cell": {"a": 6.911}, "sites": [["Cu", "16e", 0.6255, 0.6255, 0.6255], ["Zn", "4a", 0, 0, 0], ["Sn", "4c", 0.25, 0.25, 0.25]], "relaxed_in": "r²SCAN", "starting_structure": "a calculated one from the Alexandria database"}, "values": {"unscreened_plasma_energy_of_free_electrons_eV": 5.83, "lowest_plasmon_eV": 14.11, "interband_onset_eV": null, "reflectance_percent": {"450 nm": 66, "550 nm": 67, "633 nm": 75, "650 nm": 76}, "permittivity_at_633_nm": {"ε1": -19, "ε2": 19}, "interband_ε2": {"0.5 eV": 38, "0.75 eV": 55, "1 eV": 63, "1.25 eV": 83, "1.5 eV": 46, "2 eV": 18, "3 eV": 11, "5 eV": 7.2}, "plasmonic_quality_−ε1/ε2_at_633_nm": 1.0, "colour_CIELAB": {"L*": 86, "a*": 4, "b*": 2, "C*": 5}, "sunlight_absorbed_by_an_opaque_piece_percent": 27, "daylight_through_a_10_nm_film_percent": 21, "absorption_of_a_small_sphere_in_water_um2_per_um3": {"400 to 700 nm": 13, "700 to 1350 nm": 2.0}, "mean_interband_ε2_from_800_to_2500_nm": 61}, "ground_state": {"method": "r²SCAN", "program": "dft", "energy_above_hull_meV_per_atom": 77, "magnetic_order": "none"}, "notes_on_the_results": {"notes": ["The mean ε₁ first rises through zero at 0.83 eV, but with an ε₂ of 60 that is too damped to count as a plasmon. The lowest zero that is sharp, or has little loss, is the plasmon at 14.11 eV.", "Up to 8 eV, the mean ε₂ of the transitions between bands has local peaks of 83 at 1.2 eV and 9.1 at 4.2 eV. It is already over 1 at 0.3 eV, the lowest energy that is looked at, so no onset is given. A clear window, in which it stays under 1 just above the plasmon, is looked for only where the plasmon lies under 5 eV.", "Between 0.5 and 5 eV, a small sphere of it in water absorbs with its most prominent peak at 3.80 eV, where its cross-section for each volume is 57 μm² per μm³ and ε is −3.3 + 7.2i. By 5 eV that cross-section has risen further, to 75. The sphere's plasmon needs ε₁ near −3.5 and a small ε₂.", "The remaining notes are on the crystal's structure and ground state.", "The crystal's relaxation began in space group R3m with 6 atoms in the primitive cell, and ended within 0.03 Å of the higher symmetry of space group F-43m."]}, "run_times": {"this_property": ["r²SCAN single point with independent-particle optics (6 atoms, 9×9×9 k-mesh, 79 bands, k·p interpolation between the k-points): 67 s on 4 vCPUs (AMD EPYC)."]}}